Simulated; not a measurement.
{"film": "hydrogenated amorphous silicon carbide (SiC:H) with 42% H", "gas": "HF", "bond": "Si–Si", "reaction": "Si–Si + HF → Si–F + H–Si", "method": "Plane-wave PAW DFT in VASP 6.6.1, at Γ, in fixed periodic cells with one molecule and no spin. The learned potential PET-MAD, with D3(BJ), proposed paths from each bond's roomiest sides, chose the bonds that DFT repeats, and chose the optimiser's steps. r²SCAN+rVV10 converged every minimum and saddle on its own forces at 400 eV, and relaxed down both sides of each saddle. Vibrations, and the energies that an outcome or a doubt quotes, are also at those settings. The other energies are single points at those structures, at 600 eV and with harder PAW datasets for most non-metals, in r²SCAN+rVV10, r²SCAN, rev-vdW-DF2 and PBE0-D3(BJ), of which the last three may prefer other structures. The top and the products were also tried as a triplet and with opposed spins, in r²SCAN+rVV10.", "cells": "The film is modelled by 5 periodic cells, with no surface, which were chosen from 12 for a low energy and a wide gap. Each was built from chosen groups, with no dangling bond, by Wooten, Winer and Weaire's bond switching on our own rough springs, at a chosen 1.95 g/cm³, so its chemistry is assumed, and a deposited film has more defects. The learned potential PET-MAD-S 1.6 then relaxed each, with or without a brief anneal, and kept whichever of 70 or more local disturbances lowered it, and r²SCAN+rVV10 relaxed it to zero stress. This record uses 5 of them, with their atoms relaxed again in VASP.", "atoms_in_a_cell": {"Si": 40, "C": 44, "H": 60}, "check_against_measurements": "These reactions missed our check against the literature, which is thin, and covers only H₂O and H₂ at Si–O, Ge–O, Si–Si and Si–N. With zero-point energies, r²SCAN+rVV10's lowest energies of reaction were 0.5 to 1.6 eV under four measured enthalpies, in silica, a sodium silicate and amorphous silicon, with one sign right. That mean error of 1.1 eV, or 530% of their size, misses both our first mark of 35% and the looser 0.3 eV that replaced it. Looking afterwards, we found each measured value between our lowest and typical ones, so these quickly made cells' most strained bonds are probably weaker than those that such measurements see. Only two of three measured orders were right, as H₂ came out harder to free from silicon than from its nitride. Two barriers met their mark of 25% on average, which says little: H₂'s release from silicon was 36% too high, and SiO₂'s typical barrier for H₂O matched a value that a model only extrapolates from the growth of cracks.", "known_errors": "In 14 such reactions of small molecules, all four functionals put the top too low against CCSD(T), by 0.16 to 0.23 eV on average (12 to 18%). So their agreement doesn't bound the error, and a rate may be 10³ to 10⁴ times too high at 25 °C, though tunnelling would raise the true one. Their energies of reaction were 0.03 to 0.05 eV off (4 to 8%). At 26 bonds in films, none of them a sulphide or selenide, our second DFT code agreed in r²SCAN+rVV10 to about 0.01 eV (1 to 2%). So did a 2×2×2 mesh, but for In₂O₃ and silicon's Si–Si, where it was 0.05 to 0.08 eV higher (3 to 13%). The search can miss the molecule's lowest pose near a bond, which leaves a barrier too low. The rest is by the learned potential. In a cell twice as wide, tops moved by 0.05 eV on average (3%) and products by 0.08 eV (13%), mostly down. The choice of random bonds leaves a typical value unsure by about 0.2 eV (11% of a top, and 27% of an energy of reaction), and a lowest value depends on these cells' few most strained bonds. In eight cases of silicon's compounds with no metal, a search with twice the effort moved no lowest or median top or energy of reaction by over 0.07 eV (7% of their mean size).", "definitions": "The molecule H–Y splits across one of the film's bonds M–X, to give M–Y and X–H. Here M is Si, X is Si, and Y is the molecule's F. Energies over the free gas include the strain of making room in a cell of fixed volume, which a surface would spare, and which can outweigh the bonds' own energies in a dense film or for a large molecule. The molecule reacts alone, inside the film. A second molecule, a surface, a charge or a radical can lower the barrier greatly. Other reactions, as where H goes to an atom that isn't bonded to M, weren't searched, and may be easier or end lower. These products too may lie lower once they have moved further apart. The top is the path's highest saddle, and the barrier counts from the lowest minimum found before it, which is usually the intact molecule near the bond or bound to M. Its way through the film to that minimum isn't included, and may be the slower step. The potential also proposed other forms of the molecule and of the products near the path's two ends, and the ways between those and the path weren't followed. The energy of reaction is that of the products' lowest form found. Where the film relaxed lower once the gas was taken away, energies count from that. Rates are for one bond, by harmonic transition-state theory, with no tunnelling or back reaction. Only the molecule, M, X and X's own H vibrate, none more softly than 60 cm⁻¹. A prefactor goes with the barrier as given, and so holds the zero-point term. The rate at 1 bar is the rate once there times the chance that a molecule is there, in equilibrium with an ideal gas, and free energies have each gas at 1 bar. The film needn't last at these temperatures.", "search": "The cells have 40 such bonds, counting each from both ends. The potential searched 40 at random. At the random ones it found a saddle at 22, products that didn't last at 12, no path at 3, the molecule falling apart once it was put there at 1, the molecule splitting at another bond first at 1 and other bonds reacting too or instead at 1. Those counts aren't DFT's.", "summary_eV": {"the lowest top over the free gas": {"r²SCAN+rVV10": 0.67, "r²SCAN": 0.82, "rev-vdW-DF2": 0.7, "PBE0-D3(BJ)": 0.89}, "the barrier at the bond with the lowest top": {"r²SCAN+rVV10": 1.08, "r²SCAN": 1.09, "rev-vdW-DF2": 1.06, "PBE0-D3(BJ)": 1.22}, "the lowest energy of reaction": {"r²SCAN+rVV10": -2.19, "r²SCAN": -2.04, "rev-vdW-DF2": -1.85, "PBE0-D3(BJ)": -1.92}, "a typical top over the free gas": {"r²SCAN+rVV10": 1.61, "r²SCAN": 1.78, "rev-vdW-DF2": 1.62, "PBE0-D3(BJ)": 1.8, "note": "It's over 3 bonds. The potential found a path of this reaction's own at only 23 of 40 random bonds. M and X stay bonded at 1 of them."}, "a typical barrier": {"r²SCAN+rVV10": 2.07, "r²SCAN": 2.07, "rev-vdW-DF2": 1.99, "PBE0-D3(BJ)": 2.14, "note": "It's over 3 bonds. The potential found a path of this reaction's own at only 23 of 40 random bonds. M and X stay bonded at 1 of them."}, "a typical energy of reaction": {"r²SCAN+rVV10": -0.15, "r²SCAN": -0.02, "rev-vdW-DF2": 0.08, "PBE0-D3(BJ)": -0.01, "note": "It's over 3 bonds. The potential found a path of this reaction's own at only 23 of 40 random bonds. M and X stay bonded at 1 of them."}}, "methods_agree_on": {"the sign of the lowest energy of reaction": true, "the sign of a typical energy of reaction": false, "the order of the bonds' tops": true, "the order of their energies of reaction": true}, "bonds": [{"cell": 1, "atoms_M_and_X": [6, 4], "chosen_for": "being typical", "outcome": "The path has 2 saddles.", "over_the_free_gas_and_the_bare_film_eV": {"before the top": {"r²SCAN+rVV10": -0.5, "r²SCAN": -0.33, "rev-vdW-DF2": -0.42, "PBE0-D3(BJ)": -0.38}, "top": {"r²SCAN+rVV10": 1.51, "r²SCAN": 1.68, "rev-vdW-DF2": 1.48, "PBE0-D3(BJ)": 1.74}, "products": {"r²SCAN+rVV10": -0.38, "r²SCAN": -0.25, "rev-vdW-DF2": -0.12, "PBE0-D3(BJ)": -0.25}}, "barrier_eV": {"r²SCAN+rVV10": 2.02, "r²SCAN": 2.02, "rev-vdW-DF2": 1.91, "PBE0-D3(BJ)": 2.12}, "r²SCAN+rVV10": {"zero-point_energies_to_add_eV": {"before the top": 0.05, "top": -0.08, "products": 0.06}, "top's_imaginary_wavenumber_with_the_rest_of_the_film_held_per_cm": 916, "each_step's_start,_saddle_and_end_over_the_path's_start,_at_the_search's_settings,_eV": [[0.0, 1.95, 1.21], [1.21, 1.71, 0.1]], "bare_film": {"M's_neighbours_Å": "H 1.48, C 1.95, Si 2.33, Si 2.40", "X's_neighbours_Å": "C 1.86, C 1.86, C 1.91, Si 2.40", "angles_at_X_from_M_degrees": [89, 111, 119], "distances_Å": {"M–X": 2.4}, "Bader_charges": {"M": 1.09, "X": 2.21}, "gap_at_Γ_eV": {"r²SCAN+rVV10": 3.16, "PBE0-D3(BJ)": 4.57}}, "before the top": {"distances_Å": {"M–X": 2.41, "M–Y": 4.4, "Y–H": 0.96, "X–H": 3.74}, "Bader_charges": {"M": 1.06, "X": 2.19, "Y": -0.78, "H": 0.71}, "Y's_neighbours_Å": "H 0.96", "gap_at_Γ_eV": {"r²SCAN+rVV10": 3.15, "PBE0-D3(BJ)": 4.57}}, "top": {"distances_Å": {"M–X": 2.73, "M–Y": 2.96, "Y–H": 1.5, "X–H": 2.05}, "Bader_charges": {"M": 1.51, "X": 2.52, "Y": -0.75, "H": -0.34}, "other_bonds_changed": {"made": {"Si(M)–H(H)": 1}}, "gap_at_Γ_eV": {"r²SCAN+rVV10": 2.81, "PBE0-D3(BJ)": 4.21}}, "products": {"distances_Å": {"M–X": 3.39, "M–Y": 1.63, "Y–H": 2.21, "X–H": 1.5}, "Bader_charges": {"M": 1.76, "X": 2.74, "Y": -0.88, "H": -0.69}, "Y's_neighbours_Å": "Si 1.63", "gap_at_Γ_eV": {"r²SCAN+rVV10": 3.16, "PBE0-D3(BJ)": 4.58}}, "atoms_about_M_at_the_top_Å": "Si(M) 0.00 0.00 0.00; H 0.80 -0.56 1.12; H(H) -0.96 0.55 1.26; C -0.80 -1.28 -1.17; Si 1.62 1.03 -1.36; H 1.45 -2.12 0.41; Si(X) -1.82 2.03 0.13; H -0.23 1.87 2.13; H -1.11 -1.25 2.30; F(Y) -1.04 0.33 2.74; Si -2.52 -0.51 -1.46; C -2.23 1.39 -1.55; H 1.78 0.69 2.61; C -1.38 -2.32 2.32; C -3.06 1.64 1.41; Si -0.28 3.31 1.88; C -1.14 3.76 0.21; H -2.67 1.91 2.39; Si -3.81 -0.10 1.57; Si -3.64 2.63 -1.92; H -2.85 3.85 -1.99; H -0.60 -1.42 5.10", "rates": {"25 °C": {"log10_prefactor_per_s": 14.2, "log10_rate_once_there_per_s": -19.9, "log10_rate_at_1_bar_per_s": -19.9, "its_range_over_the_methods": [-22.3, -18.3], "free_energy_of_reaction_eV": 0.11}, "400 °C": {"log10_prefactor_per_s": 13.0, "log10_rate_once_there_per_s": -2.0, "log10_rate_at_1_bar_per_s": -4.9, "its_range_over_the_methods": [-6.6, -4.6], "free_energy_of_reaction_eV": 0.71}, "900 °C": {"log10_prefactor_per_s": 12.7, "log10_rate_once_there_per_s": 4.1, "log10_rate_at_1_bar_per_s": -0.1, "its_range_over_the_methods": [-1.1, 0.1], "free_energy_of_reaction_eV": 1.49}}}}, {"cell": 2, "atoms_M_and_X": [40, 8], "chosen_for": "low products", "outcome": "The path has one saddle. The barrier counts from another minimum of the molecule's, which lies 0.08 eV under the path's start.", "over_the_free_gas_and_the_bare_film_eV": {"before the top": {"r²SCAN+rVV10": -0.37, "r²SCAN": -0.21, "rev-vdW-DF2": -0.27, "PBE0-D3(BJ)": -0.24}, "top": {"r²SCAN+rVV10": 1.59, "r²SCAN": 1.76, "rev-vdW-DF2": 1.61, "PBE0-D3(BJ)": 1.83}, "products": {"r²SCAN+rVV10": -2.19, "r²SCAN": -2.04, "rev-vdW-DF2": -1.85, "PBE0-D3(BJ)": -1.92}}, "barrier_eV": {"r²SCAN+rVV10": 1.96, "r²SCAN": 1.97, "rev-vdW-DF2": 1.88, "PBE0-D3(BJ)": 2.07}, "r²SCAN+rVV10": {"zero-point_energies_to_add_eV": {"before the top": 0.05, "top": -0.03, "products": 0.07}, "top's_imaginary_wavenumber_with_the_rest_of_the_film_held_per_cm": 270, "bare_film": {"M's_neighbours_Å": "H 1.49, C 1.83, C 1.88, Si 2.49", "X's_neighbours_Å": "C 1.93, C 1.96, C 1.97, Si 2.49", "angles_at_X_from_M_degrees": [98, 107, 135], "distances_Å": {"M–X": 2.49}, "Bader_charges": {"M": 2.13, "X": 1.84}, "gap_at_Γ_eV": {"r²SCAN+rVV10": 3.07, "PBE0-D3(BJ)": 4.47}}, "before the top": {"distances_Å": {"M–X": 2.49, "M–Y": 5.36, "Y–H": 0.96, "X–H": 6.7}, "Bader_charges": {"M": 2.13, "X": 1.84, "Y": -0.79, "H": 0.72}, "Y's_neighbours_Å": "H 0.96", "gap_at_Γ_eV": {"r²SCAN+rVV10": 3.09, "PBE0-D3(BJ)": 4.46}}, "top": {"distances_Å": {"M–X": 3.14, "M–Y": 2.37, "Y–H": 1.07, "X–H": 2.25}, "Bader_charges": {"M": 2.4, "X": 1.79, "Y": -0.76, "H": 0.41}, "gap_at_Γ_eV": {"r²SCAN+rVV10": 2.4, "PBE0-D3(BJ)": 3.8}}, "products": {"distances_Å": {"M–X": 3.9, "M–Y": 1.63, "Y–H": 2.25, "X–H": 1.46}, "Bader_charges": {"M": 2.89, "X": 2.69, "Y": -0.88, "H": -0.68}, "Y's_neighbours_Å": "Si 1.63", "gap_at_Γ_eV": {"r²SCAN+rVV10": 3.15, "PBE0-D3(BJ)": 4.55}}, "atoms_about_M_at_the_top_Å": "Si(M) 0.00 0.00 0.00; H 1.00 -0.86 -0.68; C 0.84 0.57 1.49; C -1.65 -0.80 -0.04; H(H) 0.03 1.46 -1.39; H 1.65 -0.16 1.64; F(Y) 0.35 0.83 -2.19; H -0.07 -1.19 -2.44; Si 1.75 2.13 1.04; H 2.23 1.93 -0.34; Si -2.82 0.33 -0.94; Si(X) -0.90 3.01 -0.04; H -1.25 2.02 -2.26; C -2.24 1.61 -2.30; H 2.45 0.95 -2.75; C 0.65 3.66 0.95; H 1.49 2.19 -2.84; C -2.11 3.05 1.49; H 2.67 -0.75 -3.01; Si -0.56 3.65 2.43; H 1.17 3.72 -2.16; C 1.91 3.18 -2.78; C -2.14 4.23 -0.99; Si -3.15 4.42 0.66", "rates": {"25 °C": {"log10_prefactor_per_s": 13.5, "log10_rate_once_there_per_s": -19.6, "log10_rate_at_1_bar_per_s": -20.6, "its_range_over_the_methods": [-24.7, -20.6], "free_energy_of_reaction_eV": -1.69}, "400 °C": {"log10_prefactor_per_s": 12.6, "log10_rate_once_there_per_s": -2.0, "log10_rate_at_1_bar_per_s": -6.2, "its_range_over_the_methods": [-8.0, -6.2], "free_energy_of_reaction_eV": -1.09}, "900 °C": {"log10_prefactor_per_s": 12.3, "log10_rate_once_there_per_s": 3.9, "log10_rate_at_1_bar_per_s": -1.1, "its_range_over_the_methods": [-2.2, -1.1], "free_energy_of_reaction_eV": -0.31}}}}, {"cell": 3, "atoms_M_and_X": [3, 25], "chosen_for": "being typical", "outcome": "The path has 2 saddles. The barrier counts from another minimum of the molecule's, which lies 0.11 eV under the path's start. The products' lowest form is 0.36 eV under the path's own end.", "over_the_free_gas_and_the_bare_film_eV": {"before the top": {"r²SCAN+rVV10": -0.43, "r²SCAN": -0.27, "rev-vdW-DF2": -0.35, "PBE0-D3(BJ)": -0.32}, "top": {"r²SCAN+rVV10": 1.76, "r²SCAN": 1.92, "rev-vdW-DF2": 1.8, "PBE0-D3(BJ)": 1.89}, "products": {"r²SCAN+rVV10": 0.05, "r²SCAN": 0.2, "rev-vdW-DF2": 0.3, "PBE0-D3(BJ)": 0.26}}, "barrier_eV": {"r²SCAN+rVV10": 2.19, "r²SCAN": 2.19, "rev-vdW-DF2": 2.14, "PBE0-D3(BJ)": 2.21}, "r²SCAN+rVV10": {"zero-point_energies_to_add_eV": {"before the top": 0.06, "top": -0.02, "products": 0.11}, "top's_imaginary_wavenumber_with_the_rest_of_the_film_held_per_cm": 207, "each_step's_start,_saddle_and_end_over_the_path's_start,_at_the_search's_settings,_eV": [[0.0, 2.04, 0.42], [0.42, 0.83, 0.69]], "bare_film": {"M's_neighbours_Å": "C 1.88, C 1.95, C 2.01, Si 2.48", "X's_neighbours_Å": "C 1.87, C 1.89, C 1.92, Si 2.48", "angles_at_X_from_M_degrees": [99, 107, 110], "distances_Å": {"M–X": 2.48}, "Bader_charges": {"M": 1.85, "X": 2.17}, "gap_at_Γ_eV": {"r²SCAN+rVV10": 2.92, "PBE0-D3(BJ)": 4.32}}, "before the top": {"distances_Å": {"M–X": 2.48, "M–Y": 5.28, "Y–H": 0.97, "X–H": 5.51}, "Bader_charges": {"M": 1.84, "X": 2.17, "Y": -0.8, "H": 0.7}, "Y's_neighbours_Å": "H 0.97", "gap_at_Γ_eV": {"r²SCAN+rVV10": 2.92, "PBE0-D3(BJ)": 4.32}}, "top": {"distances_Å": {"M–X": 2.79, "M–Y": 2.85, "Y–H": 1.1, "X–H": 1.88}, "Bader_charges": {"M": 2.03, "X": 2.3, "Y": -0.76, "H": 0.26}, "other_bonds_changed": {"made": {"Si–F(Y)": 1}}, "gap_at_Γ_eV": {"r²SCAN+rVV10": 2.87, "PBE0-D3(BJ)": 4.26}}, "products": {"distances_Å": {"M–X": 3.61, "M–Y": 1.64, "Y–H": 3.6, "X–H": 1.44}, "Bader_charges": {"M": 2.85, "X": 2.77, "Y": -0.92, "H": -0.74}, "Y's_neighbours_Å": "Si 1.64", "gap_at_Γ_eV": {"r²SCAN+rVV10": 3.05, "PBE0-D3(BJ)": 4.45}}, "atoms_about_M_at_the_top_Å": "Si(M) 0.00 0.00 0.00; C -1.36 0.28 1.25; H(H) 1.37 -0.59 1.24; C 0.15 -1.86 -0.54; C -0.73 1.38 -1.20; Si -2.26 1.39 -0.09; Si 1.78 -1.53 -1.41; Si(X) 2.74 0.36 0.38; C 1.41 -0.02 -2.44; Si -0.45 0.32 -2.78; F(Y) 1.56 -1.47 1.87; Si 0.31 -2.92 1.01; H -0.41 -2.35 2.17; C 2.73 2.09 -0.30; H 0.22 -0.78 3.49; C 3.41 -1.14 -0.57; Si 1.72 3.03 1.19; C 3.21 0.37 2.19; H 1.69 -3.48 1.09; Si 1.93 0.99 3.44; H 3.63 -1.88 0.22; C 0.75 -0.18 4.24; H 3.51 -0.64 2.49; H 4.07 1.01 2.35; H 5.01 0.59 -1.28; H 3.49 -3.56 2.53; H 5.52 -0.50 0.80", "rates": {"25 °C": {"log10_prefactor_per_s": 13.4, "log10_rate_once_there_per_s": -23.6, "log10_rate_at_1_bar_per_s": -24.0, "its_range_over_the_methods": [-26.5, -24.0], "free_energy_of_reaction_eV": 0.59}, "400 °C": {"log10_prefactor_per_s": 12.6, "log10_rate_once_there_per_s": -3.8, "log10_rate_at_1_bar_per_s": -7.8, "its_range_over_the_methods": [-9.0, -7.8], "free_energy_of_reaction_eV": 1.21}, "900 °C": {"log10_prefactor_per_s": 12.3, "log10_rate_once_there_per_s": 2.9, "log10_rate_at_1_bar_per_s": -2.2, "its_range_over_the_methods": [-2.9, -2.2], "free_energy_of_reaction_eV": 2.02}}}}, {"cell": 3, "atoms_M_and_X": [10, 2], "chosen_for": "a low top", "outcome": "The path has one saddle. The barrier counts from another minimum of the molecule's, which lies 0.19 eV under the path's start. The products' lowest form is 0.33 eV under the path's own end.", "over_the_free_gas_and_the_bare_film_eV": {"before the top": {"r²SCAN+rVV10": -0.41, "r²SCAN": -0.28, "rev-vdW-DF2": -0.37, "PBE0-D3(BJ)": -0.34}, "top": {"r²SCAN+rVV10": 0.67, "r²SCAN": 0.82, "rev-vdW-DF2": 0.7, "PBE0-D3(BJ)": 0.89}, "products": {"r²SCAN+rVV10": -0.95, "r²SCAN": -0.83, "rev-vdW-DF2": -0.62, "PBE0-D3(BJ)": -0.89}}, "barrier_eV": {"r²SCAN+rVV10": 1.08, "r²SCAN": 1.09, "rev-vdW-DF2": 1.06, "PBE0-D3(BJ)": 1.22}, "r²SCAN+rVV10": {"zero-point_energies_to_add_eV": {"before the top": 0.05, "top": -0.05, "products": 0.08}, "top's_imaginary_wavenumber_with_the_rest_of_the_film_held_per_cm": 903, "bare_film": {"M's_neighbours_Å": "C 1.85, C 1.88, C 1.88, Si 2.40", "X's_neighbours_Å": "C 1.89, C 1.89, C 1.98, Si 2.40", "angles_at_X_from_M_degrees": [96, 101, 118], "distances_Å": {"M–X": 2.4}, "Bader_charges": {"M": 2.12, "X": 2.0}, "gap_at_Γ_eV": {"r²SCAN+rVV10": 2.92, "PBE0-D3(BJ)": 4.32}}, "before the top": {"distances_Å": {"M–X": 2.4, "M–Y": 4.24, "Y–H": 0.95, "X–H": 5.45}, "Bader_charges": {"M": 2.09, "X": 2.03, "Y": -0.78, "H": 0.72}, "Y's_neighbours_Å": "H 0.95", "gap_at_Γ_eV": {"r²SCAN+rVV10": 2.94, "PBE0-D3(BJ)": 4.34}}, "top": {"distances_Å": {"M–X": 2.72, "M–Y": 2.35, "Y–H": 1.34, "X–H": 1.76}, "Bader_charges": {"M": 2.66, "X": 2.49, "Y": -0.74, "H": -0.46}, "other_bonds_changed": {"made": {"Si(M)–H(H)": 1}}, "gap_at_Γ_eV": {"r²SCAN+rVV10": 2.97, "PBE0-D3(BJ)": 4.37}}, "products": {"distances_Å": {"M–X": 3.65, "M–Y": 1.63, "Y–H": 4.16, "X–H": 1.48}, "Bader_charges": {"M": 2.94, "X": 2.72, "Y": -0.89, "H": -0.68}, "Y's_neighbours_Å": "Si 1.63", "gap_at_Γ_eV": {"r²SCAN+rVV10": 2.95, "PBE0-D3(BJ)": 4.36}}, "atoms_about_M_at_the_top_Å": "Si(M) 0.00 0.00 0.00; H(H) -0.16 0.35 -1.65; C -1.39 -0.10 1.21; C 0.57 -1.76 -0.17; C 1.25 1.17 0.74; F(Y) 1.12 0.44 -2.01; H 1.51 -1.68 -0.73; H 0.72 2.09 1.04; H 2.03 1.43 0.03; Si(X) -1.86 0.04 -1.99; H -0.61 2.51 -0.90; C -3.04 1.21 -1.00; C -2.29 -1.77 -1.93; Si -2.07 2.81 -1.04; H -0.35 1.09 -3.58; C -1.29 0.53 -3.71; H 2.21 -1.76 -2.86; H -1.99 1.23 -4.17; H 1.43 -1.19 -4.42; H -3.97 0.65 -4.02", "rates": {"25 °C": {"log10_prefactor_per_s": 13.6, "log10_rate_once_there_per_s": -4.7, "log10_rate_at_1_bar_per_s": -4.9, "its_range_over_the_methods": [-8.2, -4.9], "free_energy_of_reaction_eV": -0.45}, "400 °C": {"log10_prefactor_per_s": 12.6, "log10_rate_once_there_per_s": 4.5, "log10_rate_at_1_bar_per_s": 1.3, "its_range_over_the_methods": [-0.3, 1.3], "free_energy_of_reaction_eV": 0.15}, "900 °C": {"log10_prefactor_per_s": 12.3, "log10_rate_once_there_per_s": 7.6, "log10_rate_at_1_bar_per_s": 3.4, "its_range_over_the_methods": [2.5, 3.4], "free_energy_of_reaction_eV": 0.93}}}}, {"cell": 3, "atoms_M_and_X": [13, 40], "chosen_for": "being typical", "outcome": "The path has one saddle. The barrier counts from another minimum of the molecule's, which lies 0.21 eV under the path's start. The products' lowest form is 0.19 eV under the path's own end. M and X stay bonded in the products.", "over_the_free_gas_and_the_bare_film_eV": {"before the top": {"r²SCAN+rVV10": -0.43, "r²SCAN": -0.27, "rev-vdW-DF2": -0.35, "PBE0-D3(BJ)": -0.32}, "top": {"r²SCAN+rVV10": 1.56, "r²SCAN": 1.72, "rev-vdW-DF2": 1.58, "PBE0-D3(BJ)": 1.77}, "products": {"r²SCAN+rVV10": -0.13, "r²SCAN": 0.0, "rev-vdW-DF2": 0.05, "PBE0-D3(BJ)": -0.04}}, "barrier_eV": {"r²SCAN+rVV10": 1.99, "r²SCAN": 2.0, "rev-vdW-DF2": 1.92, "PBE0-D3(BJ)": 2.1}, "r²SCAN+rVV10": {"zero-point_energies_to_add_eV": {"before the top": 0.06, "top": -0.04, "products": 0.08}, "top's_imaginary_wavenumber_with_the_rest_of_the_film_held_per_cm": 1029, "bare_film": {"M's_neighbours_Å": "H 1.49, C 1.92, C 1.95, Si 2.21", "X's_neighbours_Å": "C 1.88, C 1.89, C 2.00, Si 2.21", "angles_at_X_from_M_degrees": [88, 100, 115], "distances_Å": {"M–X": 2.21}, "Bader_charges": {"M": 1.71, "X": 2.24}, "gap_at_Γ_eV": {"r²SCAN+rVV10": 2.92, "PBE0-D3(BJ)": 4.32}}, "before the top": {"distances_Å": {"M–X": 2.21, "M–Y": 4.45, "Y–H": 0.97, "X–H": 6.09}, "Bader_charges": {"M": 1.78, "X": 2.18, "Y": -0.8, "H": 0.7}, "Y's_neighbours_Å": "H 0.97", "gap_at_Γ_eV": {"r²SCAN+rVV10": 2.92, "PBE0-D3(BJ)": 4.32}}, "top": {"distances_Å": {"M–X": 2.41, "M–Y": 2.29, "Y–H": 1.34, "X–H": 1.79}, "Bader_charges": {"M": 2.46, "X": 2.48, "Y": -0.73, "H": -0.44}, "other_bonds_changed": {"made": {"Si(M)–H(H)": 1}}, "gap_at_Γ_eV": {"r²SCAN+rVV10": 2.88, "PBE0-D3(BJ)": 4.28}}, "products": {"distances_Å": {"M–X": 2.69, "M–Y": 1.63, "Y–H": 5.26, "X–H": 1.46}, "Bader_charges": {"M": 2.84, "X": 2.71, "Y": -0.87, "H": -0.74}, "Y's_neighbours_Å": "Si 1.63", "other_bonds_changed": {"made": {"Si(X)–H": 1}}, "gap_at_Γ_eV": {"r²SCAN+rVV10": 2.75, "PBE0-D3(BJ)": 4.15}}, "atoms_about_M_at_the_top_Å": "Si(M) 0.00 0.00 0.00; H 0.11 -1.38 -0.50; H(H) -1.17 0.24 -1.17; C 1.84 0.35 0.32; C -1.14 0.83 1.37; F(Y) -2.03 -0.72 -0.79; H -0.56 -1.80 1.48; Si(X) -0.79 1.99 -1.11; H 2.36 -0.19 -0.49; Si -0.83 -0.68 2.42; C 0.34 2.90 0.08; Si 2.13 -0.69 1.91; H 0.91 1.67 -2.64; Si -0.60 2.77 1.68; Si -3.03 1.13 1.02; H -2.56 -2.14 0.77; C -2.71 1.98 -0.73; H -1.98 -0.57 -2.84; C -0.02 2.26 -2.79; C -2.36 0.33 -3.34; Si -3.64 1.15 -2.22; Si -1.10 1.45 -4.04; H -3.99 -1.16 -1.65; Si -2.91 3.77 -0.29; C -4.66 -0.30 -1.74", "rates": {"25 °C": {"log10_prefactor_per_s": 14.0, "log10_rate_once_there_per_s": -19.7, "log10_rate_at_1_bar_per_s": -20.1, "its_range_over_the_methods": [-23.5, -20.1], "free_energy_of_reaction_eV": 0.38}, "400 °C": {"log10_prefactor_per_s": 13.1, "log10_rate_once_there_per_s": -1.8, "log10_rate_at_1_bar_per_s": -5.7, "its_range_over_the_methods": [-7.4, -5.7], "free_energy_of_reaction_eV": 0.97}, "900 °C": {"log10_prefactor_per_s": 12.9, "log10_rate_once_there_per_s": 4.3, "log10_rate_at_1_bar_per_s": -0.8, "its_range_over_the_methods": [-1.7, -0.8], "free_energy_of_reaction_eV": 1.74}}}}, {"cell": 4, "atoms_M_and_X": [27, 40], "chosen_for": "a low top", "outcome": "The path has one saddle. The barrier counts from another minimum of the molecule's, which lies 0.29 eV under the path's start.", "over_the_free_gas_and_the_bare_film_eV": {"before the top": {"r²SCAN+rVV10": 0.18, "r²SCAN": 0.35, "rev-vdW-DF2": 0.32, "PBE0-D3(BJ)": 0.32}, "top": {"r²SCAN+rVV10": 0.87, "r²SCAN": 1.03, "rev-vdW-DF2": 0.92, "PBE0-D3(BJ)": 1.12}, "products": {"r²SCAN+rVV10": -1.11, "r²SCAN": -0.99, "rev-vdW-DF2": -0.86, "PBE0-D3(BJ)": -0.99}}, "barrier_eV": {"r²SCAN+rVV10": 0.68, "r²SCAN": 0.68, "rev-vdW-DF2": 0.6, "PBE0-D3(BJ)": 0.8}, "r²SCAN+rVV10": {"zero-point_energies_to_add_eV": {"before the top": 0.05, "top": -0.06, "products": 0.06}, "top's_imaginary_wavenumber_with_the_rest_of_the_film_held_per_cm": 869, "bare_film": {"M's_neighbours_Å": "C 1.89, C 1.92, C 1.94, Si 2.47", "X's_neighbours_Å": "C 1.93, C 1.94, C 1.96, Si 2.47", "angles_at_X_from_M_degrees": [101, 110, 119], "distances_Å": {"M–X": 2.47}, "Bader_charges": {"M": 2.02, "X": 1.96}, "gap_at_Γ_eV": {"r²SCAN+rVV10": 3.24, "PBE0-D3(BJ)": 4.67}}, "before the top": {"distances_Å": {"M–X": 2.47, "M–Y": 2.48, "Y–H": 0.97, "X–H": 3.77}, "Bader_charges": {"M": 2.06, "X": 1.96, "Y": -0.79, "H": 0.69}, "Y's_neighbours_Å": "H 0.97", "gap_at_Γ_eV": {"r²SCAN+rVV10": 3.25, "PBE0-D3(BJ)": 4.67}}, "top": {"distances_Å": {"M–X": 2.87, "M–Y": 2.33, "Y–H": 1.27, "X–H": 1.76}, "Bader_charges": {"M": 2.56, "X": 2.39, "Y": -0.74, "H": -0.35}, "other_bonds_changed": {"made": {"Si(M)–H(H)": 1}}, "gap_at_Γ_eV": {"r²SCAN+rVV10": 3.26, "PBE0-D3(BJ)": 4.71}}, "products": {"distances_Å": {"M–X": 3.58, "M–Y": 1.63, "Y–H": 1.99, "X–H": 1.46}, "Bader_charges": {"M": 2.86, "X": 2.7, "Y": -0.88, "H": -0.67}, "Y's_neighbours_Å": "Si 1.63", "gap_at_Γ_eV": {"r²SCAN+rVV10": 3.27, "PBE0-D3(BJ)": 4.75}}, "atoms_about_M_at_the_top_Å": "Si(M) 0.00 0.00 0.00; H(H) 0.22 -0.96 -1.43; C -1.34 1.22 -0.48; C 1.55 1.07 0.05; C -0.45 -0.85 1.67; F(Y) 0.28 -0.04 -2.31; H -0.84 1.93 -1.15; H 1.27 1.95 0.65; H -1.73 1.75 0.39; H -2.17 0.79 -1.04; Si(X) 0.43 -2.65 -1.00; Si -0.32 0.59 2.89; H -2.42 -1.16 -1.87; C 0.25 -3.60 0.63; H 2.19 1.39 -2.79; H -1.30 1.22 -3.41; C 2.31 -2.85 -1.19; H -0.81 -3.86 0.78; H 2.77 -0.39 -2.93; C -0.79 -3.27 -2.37; H -0.07 -1.10 -4.19; H 1.57 -1.46 -3.87; H 0.59 1.19 -4.36; H 2.50 -3.90 -0.97; C 0.75 -1.76 -4.51; H 1.32 -4.59 -2.19; Si 1.06 -5.30 0.17; C 0.84 -5.44 -1.73", "rates": {"25 °C": {"log10_prefactor_per_s": 14.7, "log10_rate_once_there_per_s": 3.1, "log10_rate_at_1_bar_per_s": -7.7, "its_range_over_the_methods": [-12.0, -7.7], "free_energy_of_reaction_eV": -0.63}, "400 °C": {"log10_prefactor_per_s": 13.7, "log10_rate_once_there_per_s": 8.6, "log10_rate_at_1_bar_per_s": -0.2, "its_range_over_the_methods": [-2.1, -0.2], "free_energy_of_reaction_eV": -0.05}, "900 °C": {"log10_prefactor_per_s": 13.5, "log10_rate_once_there_per_s": 10.5, "log10_rate_at_1_bar_per_s": 2.5, "its_range_over_the_methods": [1.4, 2.5], "free_energy_of_reaction_eV": 0.71}}}}], "run_times": ["r²SCAN+rVV10 relaxation of the film alone, in VASP, 5 runs (144 atoms): 176 to 213 s each on 16 vCPUs (AMD EPYC, Intel Xeon).", "a search for the reaction's paths with the learned potential PET-MAD and D3(BJ), 5 runs (146 atoms): 3,684 to 5,262 s each on 8 vCPUs (AMD EPYC, Intel Xeon).", "r²SCAN+rVV10 search for the saddle and its two sides, in VASP, with the learned potential PET-MAD choosing the steps, 6 runs (146 atoms): 1,586 to 7,133 s each on 16 vCPUs (AMD EPYC, Intel Xeon).", "r²SCAN+rVV10 relaxation of the products, in VASP, with the learned potential PET-MAD choosing the steps, 6 runs (146 atoms): 173 to 415 s each on 16 vCPUs (AMD EPYC, Intel Xeon).", "single points in r²SCAN+rVV10, then rev-vdW-DF2, then r²SCAN, then PBE0-D3(BJ), in VASP, 23 runs (2 to 146 atoms): 238 to 1,425 s each on 16 vCPUs (AMD EPYC, Intel Xeon).", "r²SCAN+rVV10 vibrations of the reacting atoms, by finite differences, in VASP, 24 runs (144 to 146 atoms): 484 to 1,643 s each on 16 vCPUs (AMD EPYC, Intel Xeon).", "r²SCAN+rVV10 single points with no spin, opposed spins and as a triplet, in VASP, 12 runs (146 atoms): 342 to 841 s each on 16 vCPUs (AMD EPYC, Intel Xeon).", "r²SCAN+rVV10 relaxation of the film once the gas is taken out, in VASP, with the learned potential PET-MAD choosing the steps, 6 runs (144 atoms): 163 to 308 s each on 16 vCPUs (AMD EPYC, Intel Xeon).", "r²SCAN+rVV10 relaxation and vibrations of the free gas, in VASP (2 atoms): 341 s on 16 vCPUs (Intel Xeon)."]}